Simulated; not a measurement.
{"material": "monolayer phosphorene on Y(0001)", "family": "contacts to monolayer semiconductors", "design": {"channel": "phosphorene", "contact": "Y", "face": null}, "system": "monolayer phosphorene on Y(0001)", "channel": "phosphorene", "contact": "Y", "contact_structure": "hcp", "contact_face": "(0001)", "method": "One unstrained sheet on a slab of the contact, relaxed in r²SCAN+rVV10 by our DFT code, with 0.1 eV of Gaussian smearing, from a structure that the learned potential PET-MAD had chosen and relaxed. The free sheet's HSE06 band edges, with spin–orbit shifts from r²SCAN in VASP, are placed by the electrostatic potential at the sheet's innermost atoms. The values are the cells' weighted mean.", "check_against_measurements": {"summary": "Against published spectra of 18 monolayers on clean conductors (such as those of Bruix et al.), hole barriers were 0.20 eV off (root mean square, and 0.64 at worst), and the change from one channel to another 0.13 eV off, while three monolayer transistors' electron barriers (Xing et al. and Liu et al.) were 0.16 to 0.63 eV under the calculated ones. The change from one contact to another is much less sure: in those spectra it was 0.23 eV off, no better than predicting no change (0.20), and in devices, mostly of thicker flakes that were calculated as one sheet, it was 0.34 eV off against 0.42, a gain that rests on one laboratory's series, with only 5 of 14 large calculated changes measured at half their size or more. One more measured contact gave no result, as its relaxation didn't settle. A later comparison, with one spectrum each of MoSSe, WSSe, PtTe₂, phosphorene, arsenene and PbI₂ (such as that of Sakano et al.), was worse: their hole barriers were 0.38 eV off (0.73 for phosphorene), and a change of channel 0.41 eV, against 0.73 for predicting none. Beyond those, only the dichalcogenides of Mo and W, PtSe₂, InSe and GaSe were compared. The other properties, the metallic compounds and most of the other contacts weren't.", "properties": {"electron barrier": {"bar": "missed, with an error of 0.23 eV in a change of contact in spectra, against 0.20 for predicting no change, though it met the bar in devices and, over all the spectra, for a change of channel", "least_change_taken_as_resolved": "0.45 eV"}, "hole barrier": {"bar": "missed, with an error of 0.23 eV in a change of contact in spectra, against 0.20 for predicting no change, though it met the bar in devices and, over all the spectra, for a change of channel", "least_change_taken_as_resolved": "0.45 eV"}}, "failed": {"a barrier's change between two contacts, against spectra": "an error in a change of 0.23 eV, against a bar of 0.40 and 0.20 for predicting no change, though it beat that against devices"}}, "limits": "This is an ideal, clean and static contact to an undoped sheet, unlike a metal that is evaporated straight onto one. The free sheet's edges are moved rigidly, which leaves out the contact's screening of the gap and the mixing of their states. Barriers read from transistors can be far lower. Only pure Fe, Co and Ni have spin, and no charge density wave is looked for, though a contact's free top layer can relax into one. The sheet can shift one thin slab's work function by up to about 0.3 eV.", "caution": "Some of these results are doubtful; see the notes after them.", "definitions": "The electron barrier is the sheet's conduction edge less the Fermi level, and the hole barrier the Fermi level less its valence edge. The spacing is between the two facing planes of atoms. The work of separation parts the two without letting either relax.", "free_sheet": {"structure": "black phosphorus", "lattice_A": [3.287, 4.587], "ionisation_energy_eV": 5.432, "electron_affinity_eV": 3.915}, "values": {"electron_barrier_eV": 0.744, "hole_barrier_eV": 0.773, "work_function_of_slab_underside_eV": 3.346, "vacuum_level_change_on_adding_sheet_eV": 1.165, "rigid_work_of_separation_J_per_m2": 3.88, "spacing_between_outer_planes_A": 2.087}, "cells": [{"contact_thickness": "4 planes", "contact_strains": [0.0217, -0.0262], "area_A2": 150.74, "weight": 0.5, "values": {"electron_barrier_eV": 0.734, "hole_barrier_eV": 0.783, "work_function_of_slab_underside_eV": 3.344, "vacuum_level_change_on_adding_sheet_eV": 1.175, "rigid_work_of_separation_J_per_m2": 3.753, "spacing_between_outer_planes_A": 2.098}, "largest_force_eV_per_A": 0.029, "structure_from_learned_potential": {"cell_A": [[3.287, 9.173, 0.0], [-13.147, 9.173, 0.0], [0.0, 0.0, 27.249]], "symbols": ["P", "P", "P", "P", "P", "P", "P", "P", "P", "P", "P", "P", "P", "P", "P", "P", "P", "P", "P", "P", "P", "P", "P", "P", "P", "P", "P", "P", "P", "P", "P", "P", "P", "P", "P", "P", "P", "P", "P", "P", "Y", "Y", "Y", "Y", "Y", "Y", "Y", "Y", "Y", "Y", "Y", "Y", "Y", "Y", "Y", "Y", "Y", "Y", "Y", "Y", "Y", "Y", "Y", "Y", "Y", "Y", "Y", "Y", "Y", "Y", "Y", "Y", "Y", "Y", "Y", "Y", "Y", "Y", "Y", "Y", "Y", "Y", "Y", "Y", "Y", "Y", "Y", "Y", "Y", "Y", "Y", "Y"], "positions_A": [[-14.863, 22.537, 20.191], [-13.167, 23.91, 19.764], [-13.254, 24.128, 17.546], [-14.03, 26.193, 17.504], [-14.441, 26.654, 19.688], [-13.139, 28.368, 20.179], [-13.112, 29.385, 18.175], [-14.98, 30.494, 17.615], [-11.384, 17.965, 19.61], [-9.608, 19.317, 19.602], [-9.677, 20.319, 17.535], [-11.382, 21.626, 18.249], [-11.421, 22.65, 20.25], [-10.038, 24.291, 19.791], [-10.431, 24.817, 17.584], [-11.076, 26.932, 17.623], [-11.338, 27.165, 19.86], [-9.679, 28.561, 20.186], [-9.801, 29.51, 18.153], [-11.525, 30.83, 18.181], [-7.985, 17.876, 19.652], [-6.222, 19.165, 19.442], [-6.084, 19.726, 17.287], [-8.737, 22.394, 17.397], [-8.416, 22.855, 19.518], [-6.641, 24.123, 19.55], [-6.552, 24.945, 17.452], [-8.845, 26.688, 17.48], [-5.184, 13.071, 19.768], [-3.515, 14.556, 19.662], [-3.452, 14.885, 17.46], [-4.798, 16.616, 17.54], [-4.774, 17.526, 19.686], [-3.022, 18.822, 19.534], [-2.711, 19.276, 17.416], [-5.426, 21.792, 17.296], [-5.253, 22.42, 19.433], [-3.488, 23.705, 19.638], [-3.317, 24.537, 17.497], [-4.792, 26.18, 17.529], [-9.602, 8.539, 15.391], [-10.858, 11.925, 15.445], [-4.886, 4.433, 15.616], [-6.111, 7.794, 15.553], [-7.259, 11.274, 15.416], [-8.453, 14.639, 15.379], [0.002, -0.092, 15.607], [-1.311, 4.041, 15.702], [-2.346, 7.222, 15.388], [-3.687, 10.289, 15.629], [-5.065, 14.001, 15.428], [1.257, 6.264, 15.521], [-0.085, 10.067, 15.542], [-9.27, 10.584, 12.608], [-10.534, 14.112, 12.608], [-4.466, 6.351, 12.608], [-5.731, 9.879, 12.608], [-6.995, 13.407, 12.608], [-8.259, 16.935, 12.608], [0.337, 2.117, 12.608], [-0.927, 5.645, 12.608], [-2.191, 9.173, 12.608], [-3.455, 12.701, 12.608], [-8.006, 7.056, 12.608], [1.348, 8.468, 12.608], [-3.202, 2.822, 12.608], [-9.607, 8.468, 9.741], [-10.871, 11.996, 9.741], [-4.804, 4.234, 9.741], [-6.068, 7.762, 9.741], [-7.332, 11.29, 9.741], [-8.596, 14.818, 9.741], [0.0, 0.0, 9.741], [-1.264, 3.528, 9.741], [-2.528, 7.056, 9.741], [-3.792, 10.584, 9.741], [-5.056, 14.112, 9.741], [1.011, 6.351, 9.741], [-0.253, 9.879, 9.741], [-9.27, 10.584, 7.0], [-10.534, 14.112, 7.0], [-4.466, 6.351, 7.0], [-5.731, 9.879, 7.0], [-6.995, 13.407, 7.0], [-8.259, 16.935, 7.0], [0.337, 2.117, 7.0], [-0.927, 5.645, 7.0], [-2.191, 9.173, 7.0], [-3.455, 12.701, 7.0], [-8.006, 7.056, 7.0], [1.348, 8.468, 7.0], [-3.202, 2.822, 7.0]]}, "structure_after_dft": {"cell_A": [[3.287, 9.173, 0.0], [-13.147, 9.173, 0.0], [0.0, 0.0, 27.249]], "symbols": ["P", "P", "P", "P", "P", "P", "P", "P", "P", "P", "P", "P", "P", "P", "P", "P", "P", "P", "P", "P", "P", "P", "P", "P", "P", "P", "P", "P", "P", "P", "P", "P", "P", "P", "P", "P", "P", "P", "P", "P", "Y", "Y", "Y", "Y", "Y", "Y", "Y", "Y", "Y", "Y", "Y", "Y", "Y", "Y", "Y", "Y", "Y", "Y", "Y", "Y", "Y", "Y", "Y", "Y", "Y", "Y", "Y", "Y", "Y", "Y", "Y", "Y", "Y", "Y", "Y", "Y", "Y", "Y", "Y", "Y", "Y", "Y", "Y", "Y", "Y", "Y", "Y", "Y", "Y", "Y", "Y", "Y"], "positions_A": [[-14.822, 22.528, 20.296], [-13.077, 23.875, 20.087], [-12.971, 24.209, 17.771], [-13.872, 26.263, 17.504], [-14.341, 26.734, 19.687], [-13.048, 28.477, 20.113], [-12.959, 29.428, 18.077], [-14.828, 30.46, 17.573], [-11.34, 17.871, 19.679], [-9.54, 19.293, 19.55], [-9.737, 20.044, 17.467], [-11.262, 21.518, 18.263], [-11.332, 22.542, 20.33], [-10.006, 24.206, 19.866], [-10.779, 24.632, 17.7], [-10.95, 26.827, 17.657], [-11.29, 27.154, 19.917], [-9.622, 28.511, 20.256], [-9.747, 29.527, 18.236], [-11.406, 30.903, 18.236], [-7.92, 17.812, 19.604], [-6.137, 19.116, 19.458], [-6.019, 19.748, 17.336], [-8.477, 22.913, 17.169], [-8.313, 22.865, 19.327], [-6.563, 24.22, 19.515], [-6.516, 24.947, 17.364], [-8.716, 26.702, 17.563], [-5.03, 13.361, 20.128], [-3.369, 14.748, 19.844], [-3.23, 14.905, 17.53], [-4.645, 16.592, 17.49], [-4.666, 17.468, 19.657], [-2.968, 18.854, 19.513], [-2.614, 19.297, 17.37], [-5.225, 21.825, 17.352], [-5.108, 22.54, 19.475], [-3.36, 23.908, 19.72], [-3.25, 24.578, 17.499], [-4.749, 26.228, 17.459], [-9.496, 8.52, 15.429], [-10.92, 11.861, 15.622], [-4.707, 4.579, 15.748], [-5.996, 7.874, 15.577], [-7.182, 11.296, 15.372], [-8.402, 14.606, 15.384], [0.097, -0.146, 15.53], [-1.162, 4.117, 15.784], [-2.344, 7.384, 15.26], [-3.643, 10.522, 15.479], [-4.965, 14.046, 15.54], [1.163, 6.557, 15.505], [0.039, 10.117, 15.694], [-9.27, 10.584, 12.59], [-10.534, 14.112, 12.59], [-4.466, 6.351, 12.59], [-5.731, 9.879, 12.59], [-6.995, 13.407, 12.59], [-8.259, 16.935, 12.59], [0.337, 2.117, 12.59], [-0.927, 5.645, 12.59], [-2.191, 9.173, 12.59], [-3.455, 12.701, 12.59], [-8.006, 7.056, 12.59], [1.348, 8.468, 12.59], [-3.202, 2.822, 12.59], [-9.607, 8.468, 9.735], [-10.871, 11.996, 9.735], [-4.804, 4.234, 9.735], [-6.068, 7.762, 9.735], [-7.332, 11.29, 9.735], [-8.596, 14.818, 9.735], [0.0, 0.0, 9.735], [-1.264, 3.528, 9.735], [-2.528, 7.056, 9.735], [-3.792, 10.584, 9.735], [-5.056, 14.112, 9.735], [1.011, 6.351, 9.735], [-0.253, 9.879, 9.735], [-9.27, 10.584, 6.939], [-10.534, 14.112, 6.939], [-4.466, 6.351, 6.939], [-5.731, 9.879, 6.939], [-6.995, 13.407, 6.939], [-8.259, 16.935, 6.939], [0.337, 2.117, 6.939], [-0.927, 5.645, 6.939], [-2.191, 9.173, 6.939], [-3.455, 12.701, 6.939], [-8.006, 7.056, 6.939], [1.348, 8.468, 6.939], [-3.202, 2.822, 6.939]]}}, {"contact_thickness": "5 planes", "contact_strains": [0.0217, -0.0262], "area_A2": 150.74, "weight": 0.5, "values": {"electron_barrier_eV": 0.754, "hole_barrier_eV": 0.763, "work_function_of_slab_underside_eV": 3.348, "vacuum_level_change_on_adding_sheet_eV": 1.155, "rigid_work_of_separation_J_per_m2": 4.006, "spacing_between_outer_planes_A": 2.075}, "largest_force_eV_per_A": 0.052, "structure_from_learned_potential": {"cell_A": [[3.287, 9.173, 0.0], [-13.147, 9.173, 0.0], [0.0, 0.0, 30.124]], "symbols": ["P", "P", "P", "P", "P", "P", "P", "P", "P", "P", "P", "P", "P", "P", "P", "P", "P", "P", "P", "P", "P", "P", "P", "P", "P", "P", "P", "P", "P", "P", "P", "P", "P", "P", "P", "P", "P", "P", "P", "P", "Y", "Y", "Y", "Y", "Y", "Y", "Y", "Y", "Y", "Y", "Y", "Y", "Y", "Y", "Y", "Y", "Y", "Y", "Y", "Y", "Y", "Y", "Y", "Y", "Y", "Y", "Y", "Y", "Y", "Y", "Y", "Y", "Y", "Y", "Y", "Y", "Y", "Y", "Y", "Y", "Y", "Y", "Y", "Y", "Y", "Y", "Y", "Y", "Y", "Y", "Y", "Y", "Y", "Y", "Y", "Y", "Y", "Y", "Y", "Y", "Y", "Y", "Y", "Y", "Y"], "positions_A": [[-14.877, 22.532, 23.029], [-13.2, 23.932, 22.604], [-13.261, 24.113, 20.404], [-14.188, 26.1, 20.392], [-14.488, 26.645, 22.592], [-13.223, 28.392, 23.124], [-13.191, 29.414, 21.12], [-15.03, 30.534, 20.475], [-11.271, 18.101, 22.659], [-9.558, 19.491, 22.543], [-9.674, 20.377, 20.393], [-11.377, 21.702, 21.076], [-11.409, 22.752, 23.072], [-10.012, 24.413, 22.781], [-10.114, 25.413, 20.505], [-11.36, 27.193, 20.452], [-11.412, 27.234, 22.674], [-9.708, 28.61, 23.034], [-9.77, 29.508, 20.996], [-11.54, 30.796, 21.024], [-8.014, 17.967, 22.528], [-6.225, 19.21, 22.308], [-6.096, 19.794, 20.16], [-8.834, 22.536, 20.243], [-8.485, 22.927, 22.391], [-6.693, 24.129, 22.535], [-6.718, 25.044, 20.399], [-8.214, 26.688, 20.436], [-5.247, 13.126, 22.625], [-3.535, 14.566, 22.522], [-3.541, 14.896, 20.322], [-4.87, 16.639, 20.4], [-4.811, 17.552, 22.546], [-3.048, 18.829, 22.402], [-2.725, 19.286, 20.289], [-5.438, 21.873, 20.159], [-5.28, 22.482, 22.306], [-3.532, 23.782, 22.514], [-3.457, 24.616, 20.356], [-4.895, 26.314, 20.366], [-9.615, 8.587, 18.257], [-10.88, 11.996, 18.345], [-4.942, 4.429, 18.482], [-6.153, 7.817, 18.409], [-7.26, 11.32, 18.303], [-8.545, 14.741, 18.245], [0.081, 0.057, 18.324], [-1.345, 3.908, 18.456], [-2.287, 7.169, 18.35], [-3.616, 10.203, 18.603], [-5.138, 14.052, 18.293], [1.172, 6.252, 18.283], [0.039, 9.944, 18.485], [-9.27, 10.584, 15.475], [-10.534, 14.112, 15.475], [-4.466, 6.351, 15.475], [-5.731, 9.879, 15.475], [-6.995, 13.407, 15.475], [-8.259, 16.935, 15.475], [0.337, 2.117, 15.475], [-0.927, 5.645, 15.475], [-2.191, 9.173, 15.475], [-3.455, 12.701, 15.475], [-8.006, 7.056, 15.475], [1.348, 8.468, 15.475], [-3.202, 2.822, 15.475], [-9.607, 8.468, 12.613], [-10.871, 11.996, 12.613], [-4.804, 4.234, 12.613], [-6.068, 7.762, 12.613], [-7.332, 11.29, 12.613], [-8.596, 14.818, 12.613], [0.0, 0.0, 12.613], [-1.264, 3.528, 12.613], [-2.528, 7.056, 12.613], [-3.792, 10.584, 12.613], [-5.056, 14.112, 12.613], [1.011, 6.351, 12.613], [-0.253, 9.879, 12.613], [-9.27, 10.584, 9.738], [-10.534, 14.112, 9.738], [-4.466, 6.351, 9.738], [-5.731, 9.879, 9.738], [-6.995, 13.407, 9.738], [-8.259, 16.935, 9.738], [0.337, 2.117, 9.738], [-0.927, 5.645, 9.738], [-2.191, 9.173, 9.738], [-3.455, 12.701, 9.738], [-8.006, 7.056, 9.738], [1.348, 8.468, 9.738], [-3.202, 2.822, 9.738], [-9.607, 8.468, 7.0], [-10.871, 11.996, 7.0], [-4.804, 4.234, 7.0], [-6.068, 7.762, 7.0], [-7.332, 11.29, 7.0], [-8.596, 14.818, 7.0], [0.0, 0.0, 7.0], [-1.264, 3.528, 7.0], [-2.528, 7.056, 7.0], [-3.792, 10.584, 7.0], [-5.056, 14.112, 7.0], [1.011, 6.351, 7.0], [-0.253, 9.879, 7.0]]}, "structure_after_dft": {"cell_A": [[3.287, 9.173, 0.0], [-13.147, 9.173, 0.0], [0.0, 0.0, 30.124]], "symbols": ["P", "P", "P", "P", "P", "P", "P", "P", "P", "P", "P", "P", "P", "P", "P", "P", "P", "P", "P", "P", "P", "P", "P", "P", "P", "P", "P", "P", "P", "P", "P", "P", "P", "P", "P", "P", "P", "P", "P", "P", "Y", "Y", "Y", "Y", "Y", "Y", "Y", "Y", "Y", "Y", "Y", "Y", "Y", "Y", "Y", "Y", "Y", "Y", "Y", "Y", "Y", "Y", "Y", "Y", "Y", "Y", "Y", "Y", "Y", "Y", "Y", "Y", "Y", "Y", "Y", "Y", "Y", "Y", "Y", "Y", "Y", "Y", "Y", "Y", "Y", "Y", "Y", "Y", "Y", "Y", "Y", "Y", "Y", "Y", "Y", "Y", "Y", "Y", "Y", "Y", "Y", "Y", "Y", "Y", "Y"], "positions_A": [[-14.885, 22.764, 23.197], [-13.256, 24.267, 22.89], [-13.11, 24.344, 20.623], [-13.957, 26.399, 20.453], [-14.494, 26.938, 22.671], [-13.159, 28.636, 23.128], [-13.02, 29.594, 21.112], [-14.854, 30.658, 20.493], [-11.374, 18.131, 22.502], [-9.746, 19.626, 21.969], [-10.059, 19.992, 19.751], [-11.231, 21.808, 21.65], [-11.526, 23.034, 23.422], [-10.014, 24.542, 22.806], [-10.502, 25.069, 20.58], [-11.163, 27.189, 20.496], [-11.376, 27.353, 22.81], [-9.698, 28.712, 23.092], [-9.697, 29.872, 21.094], [-11.482, 31.075, 21.174], [-8.126, 18.036, 22.301], [-6.289, 19.257, 22.228], [-6.096, 19.804, 20.099], [-8.561, 22.944, 20.163], [-8.423, 23.045, 22.329], [-6.598, 24.305, 22.393], [-6.576, 24.964, 20.223], [-8.882, 26.745, 20.435], [-5.178, 13.327, 22.757], [-3.528, 14.8, 22.655], [-3.321, 15.022, 20.392], [-4.723, 16.706, 20.348], [-4.806, 17.638, 22.5], [-3.11, 19.043, 22.386], [-2.665, 19.476, 20.274], [-5.366, 21.902, 20.158], [-5.223, 22.565, 22.299], [-3.49, 23.939, 22.499], [-3.306, 24.637, 20.311], [-4.808, 26.288, 20.289], [-9.502, 8.573, 18.244], [-11.035, 11.962, 18.462], [-4.776, 4.597, 18.643], [-6.008, 7.948, 18.475], [-7.214, 11.372, 18.231], [-8.409, 14.645, 18.206], [0.198, -0.336, 18.135], [-1.261, 4.142, 19.04], [-2.307, 7.338, 18.232], [-3.513, 10.445, 18.571], [-4.994, 14.117, 18.367], [1.144, 6.525, 18.374], [0.228, 10.246, 18.622], [-9.27, 10.584, 15.458], [-10.534, 14.112, 15.458], [-4.466, 6.351, 15.458], [-5.731, 9.879, 15.458], [-6.995, 13.407, 15.458], [-8.259, 16.935, 15.458], [0.337, 2.117, 15.458], [-0.927, 5.645, 15.458], [-2.191, 9.173, 15.458], [-3.455, 12.701, 15.458], [-8.006, 7.056, 15.458], [1.348, 8.468, 15.458], [-3.202, 2.822, 15.458], [-9.607, 8.468, 12.62], [-10.871, 11.996, 12.62], [-4.804, 4.234, 12.62], [-6.068, 7.762, 12.62], [-7.332, 11.29, 12.62], [-8.596, 14.818, 12.62], [0.0, 0.0, 12.62], [-1.264, 3.528, 12.62], [-2.528, 7.056, 12.62], [-3.792, 10.584, 12.62], [-5.056, 14.112, 12.62], [1.011, 6.351, 12.62], [-0.253, 9.879, 12.62], [-9.27, 10.584, 9.755], [-10.534, 14.112, 9.755], [-4.466, 6.351, 9.755], [-5.731, 9.879, 9.755], [-6.995, 13.407, 9.755], [-8.259, 16.935, 9.755], [0.337, 2.117, 9.755], [-0.927, 5.645, 9.755], [-2.191, 9.173, 9.755], [-3.455, 12.701, 9.755], [-8.006, 7.056, 9.755], [1.348, 8.468, 9.755], [-3.202, 2.822, 9.755], [-9.607, 8.468, 6.958], [-10.871, 11.996, 6.958], [-4.804, 4.234, 6.958], [-6.068, 7.762, 6.958], [-7.332, 11.29, 6.958], [-8.596, 14.818, 6.958], [0.0, 0.0, 6.958], [-1.264, 3.528, 6.958], [-2.528, 7.056, 6.958], [-3.792, 10.584, 6.958], [-5.056, 14.112, 6.958], [1.011, 6.351, 6.958], [-0.253, 9.879, 6.958]]}}], "notes_on_the_results": {"notes": ["in the first cell, the contact's top atoms have rearranged, by up to 0.55 Å over the learned potential's relaxation and DFT's, while the slab's underside was held flat, so the barriers and the step in the vacuum level include any change that this makes in the contact", "in the first cell, the atoms of the sheet's lowest plane lie from 1.64 to 2.73 Å over the contact's top plane, and the barriers are means over places that differ by up to 0.63 eV", "in the second cell, the contact's top atoms have rearranged, by up to 0.80 Å over the learned potential's relaxation and DFT's, while the slab's underside was held flat, so the barriers and the step in the vacuum level include any change that this makes in the contact", "in the second cell, the atoms of the sheet's lowest plane lie from 1.32 to 3.22 Å over the contact's top plane, and the barriers are means over places that differ by up to 0.73 eV", "a bond in the sheet has changed by over 10%, so the barriers only say where the free sheet's edges would lie"]}, "run_times": ["starting structure from the learned potential PET-MAD, 2 runs (92 to 105 atoms): 109 to 127 s each on 16 vCPUs (AMD EPYC).", "r²SCAN+rVV10 relaxation in our DFT code (92 atoms): 2,074 s on 16 vCPUs (AMD EPYC).", "r²SCAN+rVV10 single point in our DFT code, 2 runs (92 to 105 atoms): 122 to 307 s each on 60 vCPUs (AMD EPYC).", "r²SCAN+rVV10 single points on the whole and its two parts in our DFT code (92 atoms): 286 s on 16 vCPUs (AMD EPYC).", "r²SCAN+rVV10 relaxation in our DFT code (105 atoms): 1,361 s on 60 vCPUs (AMD EPYC).", "r²SCAN+rVV10 single points on the whole and its two parts in our DFT code (105 atoms): 203 s on 60 vCPUs (AMD EPYC)."]}